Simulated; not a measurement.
{"formula": "ScNi2In", "space_group": "Pmma", "property": "plasma frequency and Fermi velocity", "method": {"name": "r²SCAN", "program": "The DFT code and BoltzTraP2 26.3.1", "known_error": "In our tests on 28 metals, its plasma frequencies missed the measured ones by 13% in the median and were mostly too high, most of all in the magnets Fe and FeSn, at 1.7 and 2.6 times the measured."}, "notes": ["BoltzTraP2 interpolated the bands from 1796 irreducible k-points. The sums over the Fermi surface are at 300 K, without spin–orbit coupling. The plasma frequency is Drude's, unscreened. All electrons are taken to have one mean free path λ, which isn't calculated. Correlations that make electrons heavier are left out."], "caution": "The crystal's structure or ground state is in some doubt; see the notes after the results.", "values": {"plasma_frequency_eV": 4.2, "rms_fermi_velocity_1e5_m_per_s": 3.75, "resistivity_times_mean_free_path_1e-16_ohm_m2": 11.5, "lowest_plasma_frequency_eV": 3.57, "highest_plasma_frequency_eV": 4.74, "resistivity_times_mean_free_path_along_best_axis_1e-16_ohm_m2": 8.74, "resistivity_times_mean_free_path_along_worst_axis_1e-16_ohm_m2": 16.6}, "structure": {"cell": {"a": 4.871, "b": 3.923, "c": 6.757}, "sites": [["Sc", "2e", 0.25, 0, 0.2583], ["Ni", "2b", 0, 0.5, 0], ["Ni", "2e", 0.25, 0, 0.8883], ["In", "2f", 0.25, 0.5, 0.6369]], "relaxed_in": "r²SCAN", "starting_structure": "a calculated one from the Alexandria database"}, "ground_state": {"method": "r²SCAN", "program": "dft", "energy_above_hull_meV_per_atom": 19, "magnetic_order": "none"}, "notes_on_the_results": {"notes": ["The plasma frequency is 4.74 eV along b, 4.21 along a and 3.57 along c, with a root mean square of 4.20. On their own k-mesh, these sums have 0.78 states per eV and atom at the Fermi level.", "The resistivity times λ is 8.74 × 10⁻¹⁶ Ω m² along b, 11.7 along a and 16.6 along c, with a harmonic mean of 11.5.", "The remaining notes are on the crystal's structure and ground state.", "Another structure of this formula, one from the Materials Project in space group Fm-3m, lies 12 meV per atom below the crystal."]}, "run_times": {"this_property": ["r²SCAN single point with band energies (8 atoms, 336 k-points, bands at 108 k-points): 20 s on 4 vCPUs (AMD EPYC).", "r²SCAN single point with band energies, 7 runs (8 atoms, 336 k-points): from 8 s to 33 s (both of those: bands at 320 k-points) on 16 vCPUs, summing to 2.3 min.", "BoltzTraP2, band interpolation and Boltzmann transport, 4 runs (8 atoms, 5 bands): from 3 s (108 irreducible k-points) to 18 s (1,796 irreducible k-points) on 4 vCPUs (Intel Xeon), summing to 30 s.", "Together these used 40 vCPU-minutes."]}}